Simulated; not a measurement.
{"formula": "Ba2CdNpO6", "space_group": "P2_1/c", "property": "relaxed structure and formation energy", "method": {"name": "r²SCAN+U (U = 1 eV on Np)", "program": "dft", "known_error": "On 18 oxides and halides of Np and Pu in our tests, each left out of the fit of its elements' energies, it missed measured formation enthalpies by 0.04 eV per atom on average, but, partly against estimated enthalpies, it put some halides 0.05 to 0.27 too low."}, "notes": ["A learned potential took the relaxation's first steps, and DFT finished it. No distortion of lower symmetry was looked for, except any that an order of spins or orbitals brings, so the crystal may be unstable against one.", "The values with spin–orbit coupling rest on a further run, with no atom moved and the spins started along c. All the others leave it out.", "The hull is built from a list of measured and predicted phases of these elements, in the same method. Most of those were relaxed by a learned potential and then loosely by DFT, which in a few left the potential's cell as it was.", "The energies of the metals with a U, and of O₂, F₂ and Cl₂, each have a shift that is fitted to measured formation enthalpies.", "A label such as O1 counts that element's sites, in the structure's order.", "The formation energy is relative to bcc Ba, hcp Cd, Np's fitted energy and O₂'s fitted energy.", "The moments on neptunium are the spins alone, without the orbital moment, which opposes the spin and is usually as large or larger. The real moments on neptunium, and their order, may be quite different, or they may vanish.", "Neptunium has no stable isotope, so this crystal is radioactive.", "Its gap is called direct or indirect in the zone of the magnetic cell, which is twice as large as the crystal's primitive cell and folds its bands.", "The formation energy isn't corrected for spin–orbit coupling.", "In our tests on NpO₂ and PuO₂, the gap in r²SCAN+U was 0.9 to 1.4 eV too narrow (against the measured gaps in McCleskey et al., J. Appl. Phys. 113, 013515, 2013).", "With spin–orbit coupling a gap in r²SCAN+U is usually too narrow, so it needn't be nearer the real one than the gap without.", "r²SCAN+U can choose the wrong magnetic order, or give one to a crystal that really has none."], "caution": "Some of these results are doubtful; see the notes after them.", "values": {"formation_energy_eV_per_atom": -2.879, "energy_above_hull_meV_per_atom": 0, "band_gap_eV": 2.64, "gap_is_direct": true, "least_direct_gap_eV": 2.64, "density_g_per_cm3": 7.52, "volume_Å3_per_atom": 15.9, "magnetic_order": "antiferromagnetic", "kind_of_order_is_decided_in_this_method": true, "net_moment_μB_per_formula_unit": 0.0, "band_gap_with_spin_orbit_eV": 2.28, "dimensions_of_bonding": 3, "is_polar": false, "nearest_neighbours_Å": {"Np–O": 2.06, "Cd–O": 2.29, "Ba–O": 2.71}, "neighbours": {"Ba": "12 O at 2.71 to 3.42 Å [distorted BaO₁₂ cuboctahedron]", "Cd": "6 O at 2.29 Å [CdO₆ octahedron]", "Np": "6 O (4 at 2.06 and 2 at 2.07 Å) [NpO₆ octahedron]", "O1": "1 Np at 2.06 Å, 1 Cd at 2.29 Å and 3 Ba (1 at 2.71, 1 at 2.96 and 1 at 3.16 Å)", "O2": "1 Np at 2.06 Å, 1 Cd at 2.29 Å and 4 Ba at 2.78 to 3.37 Å", "O3": "1 Np at 2.07 Å, 1 Cd at 2.29 Å and 4 Ba at 2.77 to 3.39 Å"}, "shortest_distances_of_other_pairs_Å": {"Ba–Cd": 3.65, "Ba–Np": 3.66}, "lowest_mixture_of_other_formulas": [{"formula": "Ba2NpO5", "space_group": "C2/c", "share_of_atoms": 0.8, "formation_energy_eV_per_atom": -3.226, "structure_is_from": "Alexandria"}, {"formula": "CdO", "space_group": "Fm-3m", "share_of_atoms": 0.2, "formation_energy_eV_per_atom": -1.331, "structure_is_from": "the Materials Project"}], "energy_above_that_mixture_meV_per_atom": -32}, "structure": {"cell": {"a": 6.122, "b": 6.06, "c": 10.524, "beta": 125.47}, "sites": [["Ba", "4e", 0.2531, 0.0112, 0.7494], ["Cd", "2a", 0, 0, 0], ["Np", "2d", 0.5, 0, 0.5], ["O", "4e", 0.2012, 0.0062, 0.2635], ["O", "4e", 0.2813, 0.7227, 0.0325], ["O", "4e", 0.3135, 0.2461, 0.0338]], "relaxed_in": "r²SCAN+U (U = 1 eV on Np)", "before_relaxation": {"source": "a calculated one from the Alexandria database", "space_group": "P2_1/c", "cell": {"a": 6.179, "b": 6.14, "c": 10.646, "beta": 125.34}, "sites": [["Ba", "4e", 0.2537, 0.0178, 0.7494], ["Cd", "2a", 0, 0, 0], ["Np", "2d", 0.5, 0, 0.5], ["O", "4e", 0.2018, 0.0104, 0.2653], ["O", "4e", 0.2761, 0.7143, 0.0325], ["O", "4e", 0.323, 0.2413, 0.035]]}}, "notes_on_the_results": {"notes": ["Through its 12 O, Ba shares faces with 6 Ba, 4 Cd and 4 Np, and corners with 12 Ba. Through its 6 O, Cd shares faces with 8 Ba, and corners with 6 Np. Through its 6 O, Np shares faces with 8 Ba, and corners with 6 Cd.", "Another structure of this formula, one built by analogy with a form of Ba₂CdUO₆, in space group Fm-3m, lies 15 meV per atom above the crystal.", "The relaxed crystal is itself among the listed phases, one from Alexandria.", "Occupations of the f shells' natural orbitals, out of 1 for each spin, with U = 1 eV on Np: Np, majority 1.00, 0.37 × 3, 0.14 × 2, 0.13 and minority 0.27 × 2, 0.26, 0.13 × 3, 0.00. These 5f orbitals are found without spin–orbit coupling, which would mix them, so the real states are combinations of them.", "The electrons with a U may settle in several states, and this is the lowest that a search found in this cell.", "Its band edges weren't searched for again with spin–orbit coupling, so its gap with that may be too wide."]}, "run_times": {"relaxation_and_ground_state": ["The learned potential PET-OMat, first guess at the structure, which DFT may not use (20 atoms): 12 s on 4 vCPUs (AMD EPYC).", "r²SCAN+U single point, 7 runs (20 atoms): from 26 s (36 k-points, light settings) to 91 s (36 k-points, spin-polarised) on 4 vCPUs (Intel Xeon), summing to 7.3 min.", "r²SCAN+U single point, 10 runs (spin-polarised): from 25 s (20 atoms, 36 k-points) to 47 s (40 atoms, 18 k-points, light settings) on 16 vCPUs, summing to 6.1 min.", "r²SCAN+U search for the lowest filling of the orbitals, 2 runs (spin-polarised, light settings): 60 s (40 atoms, 4 k-points) and 4.4 min (20 atoms, 8 k-points) on 4 vCPUs (Intel Xeon).", "r²SCAN+U relaxation, 4 runs (spin-polarised): from 80 s (20 atoms, 36 k-points, 4 steps) to 3.1 min (40 atoms, 54 k-points, 2 steps) on 16 vCPUs (Intel Xeon), summing to 8.6 min.", "r²SCAN+U single point with band energies, 3 runs (40 atoms, spin-polarised): from 72 s (12 k-points, bands at 12 k-points) to 5.9 min (54 k-points, bands at 80 k-points) on 16 vCPUs (Intel Xeon), summing to 9.5 min.", "r²SCAN+U+SOC single point with band energies (40 atoms, 12 k-points, bands at 12 k-points): 15 min on 16 vCPUs (Intel Xeon).", "Together these used 11 vCPU-hours."]}}